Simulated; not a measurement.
{"material": "W(110) on ScB₂(10−11) (aluminium diboride structure)", "family": "metal films on borides", "design": {"metal": "W(110)", "substrate": "ScB2(10-11)"}, "interface": "W(110) on ScB₂(10−11) (aluminium diboride structure)", "metal_structure": "bcc", "model": "A clean film on a clean face, at 0 K. It is strained to a common cell with at least six of its atoms to a layer, and never to a smaller one or a multiple of that, even where the two lattices match, so it usually meets the face at many different sites. The work of adhesion is the work to part them, or twice the metal's surface energy if that is less. The contact angle follows from it by the Young–Dupré equation.", "method": "r²SCAN+rVV10 with PAW at 450 eV, in the DFT code. The learned potential PET-MAD searched for the face's reconstruction and the film's placing, and DFT relaxed the lowest that it found, with the ceramic's lower half held and the film's outer layers rigid. There is no dipole correction. Each material's crystal and surface energy, and an insulator's band edges, were calculated once beforehand, and aren't among this design's timed runs.", "check_against_measurements": {"summary": "The work of adhesion was compared with published wetting, mostly read at second hand (Samsonov 1973, Passerone 2006 and 2007, and others). Nearly all is of liquid drops, whose works were divided by 0.78, the median ratio of the liquids' measured tensions to the calculated surface energies. On 18 pairs, changes were 1.21 J/m² off, against 1.36 for predicting none. All 18 were calculated to wet fully, though 13 were measured at over 90°, perhaps on oxidised faces. Each value is then twice the metal's surface energy, whatever the substrate. With one disputed pair, Cu on TiB₂, the method is no better than predicting no change. The height is unchecked. Those pairs are all on TiB₂, ZrB₂ and HfB₂, so the other borides are unchecked, as are films of Sb, Bi and compounds.", "properties": {"work of adhesion": {"bar": "missed, with an error in a change of 1.21 J/m² where at most 0.45 was allowed, and 55% of signs right where 80% were needed", "least_change_taken_as_resolved": "1.3 J/m²"}}}, "work_of_adhesion_J_per_m2": 4.1, "work_to_part_J_per_m2": 4.1, "work_to_part_before_sides_relax_J_per_m2": 4.96, "work_to_part_by_PET_MAD_J_per_m2": 3.77, "given_back_as_sides_relax_J_per_m2": {"film": 0.35, "ceramic": 0.52}, "contact_angle_degrees": 87, "metal_surface_energy_J_per_m2": 3.91, "ceramic_surface_energy_mean_of_both_faces_J_per_m2": 2.68, "first_layer_above_highest_ceramic_atom_angstrom": 1.79, "first_layer_to_nearest_ceramic_atom": {"W–B": {"least_angstrom": 2.16, "mean_angstrom": 2.48, "film_atoms": 12, "film_atoms_near_the_least": 8, "near_means_within_angstrom": 0.35}, "W–Sc": {"least_angstrom": 2.63, "mean_angstrom": 2.88, "film_atoms": 12, "film_atoms_near_the_least": 8, "near_means_within_angstrom": 0.35}}, "in_the_top_angstrom_of_a_cell_of_the_bare_face": "2 B and 1 Sc", "area_angstrom2": 83.7, "film_principal_strains": [-0.0055, -0.0069], "angle_as_laid_between_film_shortest_in_plane_bond_and_face_shortest_repeat_degrees": 15.8, "k_mesh": [3, 3, 1], "crystals": ["ScB₂ is indexed in P6/mmm, with a = 3.139 Å, c = 3.518 Å, as DFT relaxed it. It started from the Crystallography Open Database's entry 1510831, which PET-MAD relaxed first."], "structure_relaxed_by_PET_MAD": {"cell_angstrom": [[3.136, -8.881, 0.0], [7.34, 5.921, 0.0], [0.0, 0.0, 26.695]], "elements": ["B", "B", "B", "B", "B", "B", "Sc", "Sc", "Sc", "Sc", "Sc", "Sc", "B", "B", "B", "B", "B", "B", "B", "B", "B", "B", "B", "B", "Sc", "Sc", "Sc", "Sc", "Sc", "Sc", "B", "B", "B", "B", "B", "B", "B", "B", "B", "B", "B", "B", "Sc", "Sc", "Sc", "Sc", "Sc", "Sc", "B", "B", "B", "B", "B", "B", "B", "B", "B", "B", "B", "B", "Sc", "Sc", "Sc", "Sc", "Sc", "Sc", "B", "B", "B", "B", "B", "B", "W", "W", "W", "W", "W", "W", "W", "W", "W", "W", "W", "W", "W", "W", "W", "W", "W", "W", "W", "W", "W", "W", "W", "W", "W", "W", "W", "W", "W", "W", "W", "W", "W", "W", "W", "W", "W", "W", "W", "W", "W", "W", "W", "W", "W", "W", "W", "W"], "positions_angstrom": [[5.439, 0.257, 5.5], [1.769, -2.703, 5.5], [4.393, 3.217, 5.5], [0.724, 0.257, 5.5], [6.484, -2.703, 5.5], [2.814, -5.664, 5.5], [7.848, 1.108, 5.573], [4.179, -1.853, 5.573], [6.803, 4.068, 5.573], [3.134, 1.108, 5.573], [8.894, -1.853, 5.573], [5.224, -4.813, 5.573], [5.46, 1.929, 5.987], [1.791, -1.031, 5.987], [7.551, -3.991, 5.987], [3.881, -6.952, 5.987], [6.506, -1.031, 5.987], [2.836, -3.991, 5.987], [6.576, 2.323, 7.416], [2.906, -0.637, 7.416], [8.667, -3.598, 7.416], [4.997, -6.558, 7.416], [7.622, -0.637, 7.416], [3.952, -3.598, 7.416], [5.23, 0.182, 7.844], [1.56, -2.778, 7.844], [4.184, 3.142, 7.844], [0.515, 0.182, 7.844], [6.275, -2.778, 7.844], [2.605, -5.739, 7.844], [7.583, 1.013, 8.146], [3.914, -1.948, 8.146], [6.538, 3.973, 8.146], [2.868, 1.013, 8.146], [8.629, -1.948, 8.146], [4.959, -4.908, 8.146], [8.603, 1.368, 9.58], [4.939, -1.575, 9.625], [7.564, 4.328, 9.588], [3.901, 1.381, 9.624], [9.65, -1.59, 9.566], [5.991, -4.54, 9.597], [6.231, 2.217, 10.004], [2.572, -0.767, 9.938], [8.338, -3.703, 9.948], [4.656, -6.694, 9.976], [7.263, -0.724, 9.957], [3.633, -3.743, 9.962], [4.898, 0.092, 10.373], [1.259, -2.917, 10.307], [3.88, 3.05, 10.348], [0.195, 0.041, 10.294], [5.961, -2.874, 10.333], [2.292, -5.854, 10.284], [5.928, 0.481, 11.972], [2.337, -2.574, 11.748], [4.92, 3.502, 11.823], [1.224, 0.383, 11.824], [7.045, -2.429, 11.755], [3.297, -5.556, 11.764], [8.34, 1.336, 12.035], [4.619, -1.768, 12.103], [7.332, 4.234, 12.071], [3.54, 1.275, 12.096], [9.333, -1.643, 11.956], [5.721, -4.669, 12.052], [5.909, 2.208, 12.696], [2.332, -0.912, 12.246], [8.088, -3.691, 12.444], [4.274, -6.835, 12.487], [6.957, -0.828, 12.473], [3.376, -3.974, 12.519], [4.933, -3.997, 14.571], [7.959, -10.195, 14.698], [7.84, -7.601, 14.592], [7.685, -5.008, 14.254], [7.37, -2.262, 14.229], [10.41, -8.402, 14.423], [10.235, -5.688, 14.581], [10.03, -2.885, 14.425], [10.04, -0.031, 14.237], [12.807, -6.199, 14.4], [5.339, -9.448, 14.375], [5.233, -6.719, 14.534], [3.763, -5.053, 16.696], [6.714, -11.213, 16.742], [6.546, -8.503, 16.776], [6.416, -5.793, 16.737], [6.272, -3.12, 16.72], [9.239, -9.292, 16.735], [9.028, -6.564, 16.736], [8.844, -3.827, 16.659], [8.697, -1.131, 16.635], [11.666, -7.32, 16.692], [11.462, -4.565, 16.731], [11.276, -1.847, 16.682], [5.005, -4.083, 18.96], [7.968, -10.25, 18.96], [7.796, -7.537, 18.96], [7.624, -4.823, 18.96], [7.452, -2.11, 18.96], [10.415, -8.277, 18.96], [10.243, -5.563, 18.96], [10.07, -2.85, 18.96], [9.898, -0.136, 18.96], [12.861, -6.303, 18.96], [5.35, -9.51, 18.96], [5.177, -6.797, 18.96], [3.782, -5.07, 21.195], [6.745, -11.237, 21.195], [6.573, -8.524, 21.195], [6.401, -5.81, 21.195], [6.228, -3.096, 21.195], [9.192, -9.264, 21.195], [9.019, -6.55, 21.195], [8.847, -3.836, 21.195], [8.675, -1.123, 21.195], [11.638, -7.29, 21.195], [11.466, -4.577, 21.195], [11.294, -1.863, 21.195]]}, "structure_relaxed_by_DFT": {"cell_angstrom": [[3.136, -8.881, 0.0], [7.34, 5.921, 0.0], [0.0, 0.0, 26.695]], "elements": ["B", "B", "B", "B", "B", "B", "Sc", "Sc", "Sc", "Sc", "Sc", "Sc", "B", "B", "B", "B", "B", "B", "B", "B", "B", "B", "B", "B", "Sc", "Sc", "Sc", "Sc", "Sc", "Sc", "B", "B", "B", "B", "B", "B", "B", "B", "B", "B", "B", "B", "Sc", "Sc", "Sc", "Sc", "Sc", "Sc", "B", "B", "B", "B", "B", "B", "B", "B", "B", "B", "B", "B", "Sc", "Sc", "Sc", "Sc", "Sc", "Sc", "B", "B", "B", "B", "B", "B", "W", "W", "W", "W", "W", "W", "W", "W", "W", "W", "W", "W", "W", "W", "W", "W", "W", "W", "W", "W", "W", "W", "W", "W", "W", "W", "W", "W", "W", "W", "W", "W", "W", "W", "W", "W", "W", "W", "W", "W", "W", "W", "W", "W", "W", "W", "W", "W"], "positions_angstrom": [[5.439, 0.257, 5.5], [1.769, -2.703, 5.5], [4.393, 3.217, 5.5], [0.724, 0.257, 5.5], [6.484, -2.703, 5.5], [2.814, -5.664, 5.5], [7.848, 1.108, 5.573], [4.179, -1.853, 5.573], [6.803, 4.068, 5.573], [3.134, 1.108, 5.573], [8.894, -1.853, 5.573], [5.224, -4.813, 5.573], [5.46, 1.929, 5.987], [1.791, -1.031, 5.987], [7.551, -3.991, 5.987], [3.881, -6.952, 5.987], [6.506, -1.031, 5.987], [2.836, -3.991, 5.987], [6.576, 2.323, 7.416], [2.906, -0.637, 7.416], [8.667, -3.598, 7.416], [4.997, -6.558, 7.416], [7.622, -0.637, 7.416], [3.952, -3.598, 7.416], [5.23, 0.182, 7.844], [1.56, -2.778, 7.844], [4.184, 3.142, 7.844], [0.515, 0.182, 7.844], [6.275, -2.778, 7.844], [2.605, -5.739, 7.844], [7.583, 1.013, 8.146], [3.914, -1.948, 8.146], [6.538, 3.973, 8.146], [2.868, 1.013, 8.146], [8.629, -1.948, 8.146], [4.959, -4.908, 8.146], [8.607, 1.367, 9.566], [4.953, -1.571, 9.606], [7.57, 4.328, 9.58], [3.904, 1.389, 9.608], [9.665, -1.587, 9.56], [6.0, -4.535, 9.588], [6.246, 2.22, 9.983], [2.591, -0.762, 9.914], [8.351, -3.704, 9.94], [4.67, -6.691, 9.948], [7.289, -0.732, 9.932], [3.643, -3.735, 9.943], [4.924, 0.098, 10.344], [1.272, -2.906, 10.295], [3.896, 3.057, 10.335], [0.221, 0.058, 10.28], [5.989, -2.865, 10.321], [2.3, -5.847, 10.272], [5.977, 0.501, 11.874], [2.362, -2.564, 11.722], [4.951, 3.5, 11.805], [1.274, 0.406, 11.776], [7.086, -2.424, 11.734], [3.328, -5.524, 11.728], [8.388, 1.336, 12.035], [4.668, -1.72, 12.078], [7.355, 4.25, 12.056], [3.593, 1.28, 12.081], [9.395, -1.636, 11.966], [5.758, -4.643, 12.037], [5.949, 2.193, 12.647], [2.35, -0.912, 12.228], [8.133, -3.68, 12.467], [4.322, -6.796, 12.436], [7.0, -0.816, 12.428], [3.392, -3.924, 12.471], [4.933, -4.027, 14.531], [7.945, -10.23, 14.677], [7.837, -7.608, 14.572], [7.65, -4.992, 14.312], [7.347, -2.249, 14.238], [10.398, -8.434, 14.411], [10.228, -5.734, 14.546], [9.98, -2.942, 14.41], [9.997, -0.082, 14.315], [12.81, -6.228, 14.39], [5.302, -9.464, 14.357], [5.214, -6.751, 14.486], [3.754, -5.089, 16.661], [6.7, -11.242, 16.708], [6.53, -8.527, 16.735], [6.398, -5.824, 16.7], [6.249, -3.142, 16.688], [9.213, -9.31, 16.701], [9.011, -6.589, 16.714], [8.825, -3.86, 16.634], [8.673, -1.155, 16.622], [11.643, -7.327, 16.67], [11.445, -4.587, 16.701], [11.267, -1.885, 16.662], [4.991, -4.109, 18.929], [7.954, -10.276, 18.929], [7.782, -7.562, 18.929], [7.61, -4.849, 18.929], [7.438, -2.135, 18.929], [10.401, -8.303, 18.929], [10.228, -5.589, 18.929], [10.056, -2.875, 18.929], [9.884, -0.162, 18.929], [12.847, -6.329, 18.929], [5.336, -9.536, 18.929], [5.163, -6.822, 18.929], [3.768, -5.096, 21.164], [6.731, -11.263, 21.164], [6.559, -8.549, 21.164], [6.386, -5.836, 21.164], [6.214, -3.122, 21.164], [9.177, -9.289, 21.164], [9.005, -6.576, 21.164], [8.833, -3.862, 21.164], [8.661, -1.148, 21.164], [11.624, -7.316, 21.164], [11.452, -4.602, 21.164], [11.279, -1.888, 21.164]]}, "notes_on_the_results": {"warnings": ["The ceramic's top, from which the height is taken, is at its highest B, and 0.41 Å above the bare face's. Of the atoms in its outer 1 Å, 6 of 12 B have risen by 0.12 to 0.41 Å and 4 of 6 Sc have sunk by 0.11 to 0.20 Å. The rest have kept their heights within 0.1 Å."]}, "run_times": ["search of a film's placings with PET-MAD (120 atoms): 70 s on 16 vCPUs (Intel Xeon).", "r²SCAN+rVV10 relaxation of a slab, 5 runs (48 to 120 atoms): 53 to 274 s each on 16 vCPUs (AMD EPYC, Intel Xeon)."]}